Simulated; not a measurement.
{"formula": "Ho2Pd2Pb", "space_group": "P4/mbm", "property": "electric field gradients and quadrupole couplings", "method": {"name": "r²SCAN", "program": "our DFT code", "known_error": "In our tests on 74 crystals, 83 quadrupole couplings of various elements lay typically 10% from the measured ones, and within 25% four times in five, though small ones can be far off."}, "notes": ["The gradients are for atoms at rest. Vzz is the tensor's principal value of largest size. A coupling is the size of eQVzz/h, for the isotope's tabulated quadrupole moment Q (Stone, IAEA, INDC(NDS)-0833, 2021).", "Spin–orbit coupling is left out, which can move the gradients at and beside Pb. In our tests it moved some heavy elements' by next to nothing, and Bi's in Bi₂Se₃ by over half.", "The gradient at Pd is what is left of large parts that cancel. In our repeats of gradients over 0.3 × 10²¹ V/m² that passed our other checks, our DFT code's and VASP's sizes differed by over a quarter at 3 of 36 sites of Pd and 12 of 55 of Pt.", "We haven't compared a gradient at Pb with measurement, so the known error doesn't cover it.", "In our tests on five metals of lanthanides with 4f in the core, each relaxed in both codes, our DFT code's and VASP's gradients at atoms other than the lanthanide and Pt differed by up to a quarter, and small ones and their asymmetries by more.", "Any hyperfine field from the 4f moments of Ho is left out.", "The remaining notes are on the crystal's structure and ground state.", "Ho is calculated as trivalent, with its 4f electrons held in the core, so their moment and levels are left out. Its PAW file is pslibrary's, regenerated with an added f projector that was set by agreement with VASP.", "The ground state's values with spin–orbit coupling are our DFT code's without it, plus the changes that VASP finds in r²SCAN, since our DFT code can't add it with our PAW files that hold 4f electrons in the core."], "caution": "Some of these results are doubtful; see the notes after them.", "values": {"sites": {"Ho": {"Vzz_1e21_V_per_m2": null}, "Pd": {"Vzz_1e21_V_per_m2": 11.1, "asymmetry": 0.33, "Vzz_axis": "along c", "isotope": "105Pd", "quadrupole_coupling_size_MHz": 177, "highest_NQR_line_MHz": 52.1}, "Pb": {"Vzz_1e21_V_per_m2": 20.8, "asymmetry": 0.0}}}, "structure": {"cell": {"a": 7.81, "c": 3.59}, "sites": [["Ho", "4g", 0.172, 0.672, 0], ["Pd", "4h", 0.3747, 0.8747, 0.5], ["Pb", "2b", 0, 0, 0.5]], "relaxed_in": "r²SCAN", "starting_structure": "a measured one from the Crystallography Open Database"}, "ground_state": {"method": "r²SCAN", "program": "our DFT code", "energy_above_hull_meV_per_atom": 0, "magnetic_order_without_4f_moments": "none"}, "notes_on_the_results": {"notes": ["In 10²¹ V/m², Vzz comes out as +12.2 (asymmetry 0.63) at Ho. That isn't given as a value, since the 4f electrons are frozen as a round shell, which leaves out their own gradient.", "By Löwdin's projections, Pd's d orbitals hold 9.33 electrons, and dxy + dx²−y² − (dxz + dyz)/2 − dz² is +0.02, with z along the axis of Vzz. These counts move charge from anions to cations, so they compare only between sites with like neighbours, and to about 0.03 electron. A positive imbalance makes Vzz more positive, but uneven p orbitals, which aren't counted, often outweigh it.", "At Pb, a coarser mesh of k-points may change the gradient by up to a quarter, or by 0.04 × 10²¹ V/m² where it is small.", "The remaining notes are on the crystal's structure and ground state.", "Learned potentials relaxed some other structures of this formula and put them higher, and DFT didn't calculate them, so one may still be lower."]}, "run_times": {"this_property": ["Our DFT code, r²SCAN single point with electric field gradients, 2 runs (10 atoms): 13 s (882 k-points) and 19 s (1,792 k-points) on 16 vCPUs (AMD EPYC).", "Our DFT code, r²SCAN single point (10 atoms, 400 k-points): 27 s on 4 vCPUs (AMD EPYC).", "Together these used 10 vCPU-minutes."]}}